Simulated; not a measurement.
{"formula": "CsHgPuSe3", "space_group": "Cmcm", "property": "orbital make-up of the electronic states", "method": {"name": "r²SCAN+rVV10, with Löwdin's projections of the states", "program": "our DFT code", "known_error": "In our tests on 61 crystals, our DFT code and VASP agreed within 0.05 eV on a centre and 1 point on a share nine times in ten, but another choice of orbitals often changes a share by 10 to 60% of itself, and typically moves a centre by 0.1 eV, or by 0.3 for an early metal's d and 0.7 for a metal's p."}, "notes": ["Our DFT code projects the states on free atoms' orbitals, made orthogonal by Löwdin's method, and our own script averages over energy, so counts and shares are approximate.", "A shell's centre is the mean energy of the middle 80% of its filled states, over all its element's atoms, and its marks are the means around their 10% and 90% points. Its count includes its share of the bonds, so a formally empty shell has one too.", "Energies are from the valence-band top, and states are counted down to −12 eV, or −17 for Cs 5p, Hg 5d, Pu 6d and Se 4p. A shell may have gaps between its marks, so its centre is a mean and needn't be a level. Weight in a distant band can pull a mark far out, and the centre too.", "In reality the 5f states of Pu are much changed by spin–orbit coupling and by correlation, which are left out, so their figures are only a rough guide.", "The shares of the highest filled and the lowest empty state are means over any states that are degenerate with them. Those within 0.3 eV can differ, since a flatter band nearby can outweigh that state.", "The rest of the states lies in shells that aren't named, such as most elements' outer s, or in no orbital, as between the atoms. Most metals' empty p shells aren't projected on, so their neighbours' counts and shares take in part of that weight.", "The empty d shell of Cs isn't projected on, so the other atoms' shares take in part of that weight.", "The d shell of Pu is wide enough to take in part of the neighbours' states, so its weight in the filled states can be too high.", "These states are calculated without spin–orbit coupling, which would split Cs 5p, Hg 5d and Se 4p.", "The remaining notes are on the crystal's structure and ground state.", "A partly filled 5f shell has several states in r²SCAN, and a calculation can end in one that is up to 0.1 eV per atom above the lowest, with another gap and another ranking of the magnetic orders.", "r²SCAN puts the filled 5f levels of plutonium too high and the empty ones too low, so the real gap may be much wider than r²SCAN's.", "r²SCAN+rVV10 can choose the wrong magnetic order, or give one to a crystal that really has none."], "caution": "The crystal's structure or ground state is in some doubt; see the notes after the results.", "structure": {"cell": {"a": 4.316, "b": 15.777, "c": 11.178}, "sites": [["Cs", "4c", 0, 0.2563, 0.25], ["Hg", "4c", 0, 0.547, 0.25], ["Pu", "4a", 0, 0, 0], ["Se", "4c", 0, 0.9382, 0.25], ["Se", "8f", 0, 0.3761, 0.5444]], "relaxed_in": "r²SCAN+rVV10", "starting_structure": "a calculated one, made by putting other elements into a structure from the Materials Project or the Crystallography Open Database and relaxing it with the learned potential PET-OMat"}, "values": {"filled_shells": {"Cs 5p": {"electrons_per_atom": 6.0, "centre_eV": -8.97, "lower_mark_eV": -9.2, "upper_mark_eV": -8.7}, "Hg 5d": {"electrons_per_atom": 9.9, "centre_eV": -7.6, "lower_mark_eV": -7.8, "upper_mark_eV": -6.8}, "Pu 6d": {"electrons_per_atom": 2.1, "centre_eV": null, "lower_mark_eV": null, "upper_mark_eV": -2.1}, "Pu 5f": {"electrons_per_atom": 5.4, "centre_eV": -0.76, "lower_mark_eV": -2.0, "upper_mark_eV": -0.2}, "Se 4p": {"electrons_per_atom": 4.7, "centre_eV": -2.6, "lower_mark_eV": -4.9, "upper_mark_eV": -1.6}}, "shares_within_0.3_eV_of_the_valence_band_top_percent": {"Pu 5f": 93, "Se 4p": 5, "the rest": 1}, "shares_within_0.3_eV_of_the_conduction_band_bottom_percent": {"Pu 5f": 87, "Se 4p": 8, "Pu 6d": 2, "the rest": 2}, "shares_of_the_highest_filled_state_percent": {"Pu 5f": 61, "Se 4p": 36, "Hg 5d": 1, "the rest": 2}, "shares_of_the_lowest_empty_state_percent": {"Pu 5f": 92, "Se 4p": 4, "the rest": 3}, "other_spins_edge_below_the_valence_band_top_eV": 1.17, "other_spins_edge_above_the_conduction_band_bottom_eV": 0.22, "top_and_bottom_have_opposite_spins": false}, "ground_state": {"method": "r²SCAN+rVV10", "program": "our DFT code", "energy_above_hull_meV_per_atom": 0, "magnetic_order": "ferromagnetic", "kind_of_order_is_decided_in_this_method": false}, "notes_on_the_results": {"notes": ["Part of Pu 6d lies far down, among the s bands, which pull its lower mark down to −13.1 eV, and can pull its centre too, which comes out at −4.88 eV, so neither is given as a value.", "The highest energy at which Cs 5p holds most of the states is −8.73 eV, and the next band begins 0.90 eV above that.", "The remaining notes are on the crystal's structure and ground state.", "The ground state's moments on plutonium are the spins alone, without the orbital moments that spin–orbit coupling brings. The real moments on plutonium, and their order, may be quite different, or they may vanish.", "The magnetic order is undecided, since the lowest states are too close to rank with confidence."]}, "run_times": {"this_property": ["Our DFT code, r²SCAN+rVV10 single point with density of states (12 atoms, 147 k-points, 845-point k-mesh for the density of states, spin-polarised): 77 s on 16 vCPUs (AMD EPYC)."]}}